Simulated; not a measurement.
{"formula": "Sr2ScSbO6", "space_group": "C2/m", "property": "Bader charges", "method": {"name": "r²SCAN, with Bader's analysis of the density", "program": "our DFT code", "known_error": "In our tests on over 100 crystals, our DFT code's and VASP's mean charges of an element differed by 0.01 e in the median, and by about 0.3 e at most, in perchlorates, where our DFT code's match a calculation with all the electrons."}, "notes": ["A Bader charge is not an oxidation state: in a salt it's usually smaller, and in an alloy it also counts how the atoms share the space.", "Our own script averages the atoms' charges, and gives any maximum of the density on a bond between two like atoms of a non-metal or metalloid to those atoms.", "The values leave out spin–orbit coupling.", "The remaining notes are on the crystal's structure and ground state.", "The gap in r²SCAN is typically 20 to 30% too narrow, by our tests."], "values": {"mean_charges_e": {"Sr": 1.63, "Sc": 2.11, "Sb": 3.07, "O": -1.41}, "mean_basin_volumes_Å3": {"Sr": 16.1, "Sc": 8.1, "Sb": 8.6, "O": 13.6}}, "structure": {"cell": {"a": 9.837, "b": 5.686, "c": 5.719, "beta": 125.42}, "sites": [["Sr", "4i", 0.2495, 0, 0.7449], ["Sc", "2a", 0, 0, 0], ["Sb", "2d", 0, 0.5, 0.5], ["O", "4i", 0.2569, 0, 0.1962], ["O", "8j", 0.0323, 0.2556, 0.2897]], "relaxed_in": "r²SCAN", "starting_structure": "a calculated one from the Open Quantum Materials Database"}, "ground_state": {"method": "r²SCAN", "program": "our DFT code", "energy_above_hull_meV_per_atom": 0, "magnetic_order": "none"}, "run_times": {"this_property": ["Our DFT code, r²SCAN single point with Bader charges (10 atoms, 300 k-points): 21 s on 4 vCPUs (AMD EPYC)."]}}